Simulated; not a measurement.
{"formula": "Ga4SnSb2Te", "space_group": "I-42m", "property": "phonon spectrum", "method": {"name": "harmonic phonons by finite displacements in r²SCAN+rVV10", "program": "The DFT code for the forces and phonopy 4.13 for the interpolation, with our own scripts for the force constants and sums", "known_error": "In our tests of r²SCAN on insulators without moments, the highest optical frequency at Γ, without any longitudinal shift, was typically 1.3% from the measured one (91 crystals) and the entropy at 298 K 1.2% (62), with nine in ten within about 6 and 4%, but one soft polar mode was 30% too low."}, "notes": ["The force constants are from frozen waves at 4 distinct wavevectors, on a superlattice that is at least 12 Å across.", "The LO–TO splitting is from Born charges and ε∞ found by perturbation theory with r²SCAN.", "The optical frequencies at Γ are without the shift of the longitudinal modes.", "The sums over the modes are given whether or not the crystal survives to each temperature, and leave out anharmonicity and thermal expansion.", "An instability between the calculated wavevectors could be missed, as could a weak one to a uniform strain.", "The Debye temperature is that of a Debye spectrum with the same mean frequency, and can lie far from the usual one, which rests on the sound waves.", "The dispersion's lines are in the reciprocal axes of the conventional cell, and run from Γ up to the wave that doubles the primitive cell. A point with * is interpolated, which is least sure for the lowest branches, and can make a real mode imaginary. At ζ = 0 the longitudinal modes have their shift for that direction.", "Wavevectors q are in the reciprocal axes of the conventional cell.", "The values leave out spin–orbit coupling.", "The remaining notes are on the crystal's structure and ground state.", "The ground state's two gaps alone don't show whether spin–orbit coupling has inverted the bands.", "Without spin–orbit coupling, a narrow gap in r²SCAN+rVV10 of a compound of Sb, Te, Hg or Tl can be too wide as well as too narrow.", "With spin–orbit coupling a gap in r²SCAN+rVV10 is usually too narrow, unless the bands are inverted, so it needn't be nearer the real one than the gap without."], "values": {"has_imaginary_modes": false, "highest_frequency_cm-1": 244, "optical_frequencies_at_gamma_cm-1": [52, 52, 74, 74, 76, 79, 130, 130, 139, 166, 180, 180, 180, 182, 207, 210, 214, 214, 232, 232, 241], "highest_longitudinal_frequency_at_gamma_cm-1": 244, "frequencies_at_zone_boundary_cm-1": {"q = (1/2, 1/2, 0)": [40, 42, 42, 43, 52, 52, 74, 77, 115, 116, 142, 143, 171, 176, 180, 183, 195, 204, 210, 213, 215, 229, 234, 238], "q = (0, 0, 1)": [46, 46, 51, 51, 53, 54, 54, 54, 96, 97, 147, 147, 173, 177, 177, 194, 203, 206, 210, 210, 226, 226, 229, 239], "q = (1/2, 0, 1/2)": [49, 54, 60, 61, 63, 68, 79, 80, 101, 101, 124, 127, 162, 170, 176, 179, 194, 210, 212, 213, 217, 228, 229, 234]}, "dispersion_cm-1": {"(ζ, 0, 0)": {"ζ = 0": [0, 0, 0, 52, 52, 74, 74, 76, 79, 130, 132, 139, 166, 180, 180, 182, 182, 207, 210, 214, 217, 232, 235, 241], "ζ = 1/4*": [28, 35, 48, 59, 63, 65, 65, 80, 81, 127, 128, 134, 168, 169, 178, 179, 196, 200, 209, 214, 220, 230, 233, 238], "ζ = 1/2*": [49, 55, 55, 57, 66, 75, 77, 77, 96, 114, 115, 128, 167, 169, 176, 177, 196, 208, 212, 213, 217, 227, 230, 234], "ζ = 3/4*": [52, 54, 55, 57, 59, 59, 63, 64, 99, 100, 133, 138, 170, 173, 176, 187, 202, 208, 211, 212, 221, 226, 229, 236], "ζ = 1": [46, 46, 51, 51, 53, 54, 54, 54, 96, 97, 147, 147, 173, 177, 177, 194, 203, 206, 210, 210, 226, 226, 229, 239]}, "(ζ, ζ, 0)": {"ζ = 0": [0, 0, 0, 52, 52, 74, 74, 76, 79, 130, 132, 139, 166, 180, 180, 182, 182, 207, 210, 214, 217, 232, 235, 241], "ζ = 1/8*": [18, 22, 38, 53, 62, 67, 67, 79, 80, 130, 131, 137, 167, 172, 177, 185, 189, 204, 208, 214, 219, 231, 234, 240], "ζ = 1/4*": [34, 45, 53, 56, 56, 70, 73, 73, 77, 130, 133, 133, 169, 170, 174, 185, 197, 197, 210, 214, 219, 229, 233, 237], "ζ = 3/8*": [45, 45, 46, 54, 54, 55, 64, 80, 97, 125, 139, 140, 171, 173, 176, 185, 196, 202, 211, 215, 215, 228, 234, 237], "ζ = 1/2": [40, 42, 42, 43, 52, 52, 74, 77, 115, 116, 142, 143, 171, 176, 180, 183, 195, 204, 210, 213, 215, 229, 234, 238]}, "(0, 0, ζ)": {"ζ = 0": [0, 0, 0, 52, 52, 74, 74, 76, 80, 130, 130, 141, 166, 180, 180, 180, 188, 207, 210, 214, 214, 232, 232, 244], "ζ = 1/4*": [13, 13, 26, 54, 54, 70, 70, 73, 76, 133, 133, 138, 169, 179, 179, 183, 187, 207, 213, 213, 213, 232, 232, 243], "ζ = 1/2*": [25, 25, 51, 56, 56, 63, 63, 65, 67, 130, 139, 139, 172, 178, 178, 188, 191, 208, 212, 212, 220, 229, 229, 242], "ζ = 3/4*": [38, 38, 54, 54, 56, 58, 58, 58, 75, 115, 145, 145, 173, 177, 177, 192, 199, 207, 210, 210, 226, 227, 227, 241], "ζ = 1": [46, 46, 51, 51, 53, 54, 54, 54, 96, 97, 147, 147, 173, 177, 177, 194, 203, 206, 210, 210, 226, 226, 229, 239]}}, "density_of_states": {"bin_width_cm-1": 20, "percent_of_modes": [0, 2, 18, 14, 2, 3, 10, 1, 13, 8, 16, 13, 0]}, "mean_frequency_cm-1": 141, "mean_frequency_by_element_cm-1": {"Ga": 158, "Sn": 130, "Sb": 128, "Te": 110}, "debye_temperature_of_the_mean_frequency_K": 270, "widest_gap_cm-1": 15, "branch_groups": [{"branches": 12, "range_cm-1": [0, 147], "kinetic_energy_percent": {"Ga": 34, "Sb": 31, "Te": 20, "Sn": 16}}, {"branches": 12, "range_cm-1": [162, 244], "kinetic_energy_percent": {"Ga": 66, "Sb": 19}}], "zero_point_energy_meV_per_atom": 26.2, "vibrational_free_energy_meV_per_atom": {"50 K": 25, "100 K": 19, "200 K": -5, "298 K": -40, "600 K": -192, "1000 K": -453}, "vibrational_entropy_J_per_K_mol_atoms": {"50 K": 6.2, "100 K": 15.7, "200 K": 29.8, "298 K": 39.1, "600 K": 56.1, "1000 K": 68.7}, "isochoric_heat_capacity_J_per_K_mol_atoms": {"50 K": 9.7, "100 K": 17.5, "200 K": 22.6, "298 K": 23.8, "600 K": 24.7, "1000 K": 24.8}, "isochoric_specific_heat_at_298_K_J_per_g_K": 0.248, "mean_on_site_force_constant_N_per_m": {"Ga": 121, "Sn": 159, "Sb": 149, "Te": 108}, "rms_displacement_along_one_axis_at_298_K_Å": {"Ga": 0.114, "Sn": 0.108, "Sb": 0.104, "Te": 0.102}, "rms_displacement_along_one_axis_at_0_K_Å": {"Ga": 0.046, "Sn": 0.04, "Sb": 0.039, "Te": 0.039}, "rms_displacement_by_axis_at_298_K_Å": {"Ga": {"c": 0.114, "perpendicular to c": 0.114}, "Sn": {"c": 0.108, "perpendicular to c": 0.109}, "Sb": {"c": 0.105, "perpendicular to c": 0.104}, "Te": {"c": 0.1, "perpendicular to c": 0.103}}}, "structure": {"cell": {"a": 6.131, "c": 12.32}, "sites": [["Ga", "8i", 0.2408, 0.2408, 0.1265], ["Sn", "2a", 0, 0, 0], ["Sb", "4d", 0, 0.5, 0.25], ["Te", "2b", 0, 0, 0.5]], "relaxed_in": "r²SCAN+rVV10", "starting_structure": "a calculated one from the Alexandria database"}, "ground_state": {"method": "r²SCAN+rVV10", "program": "dft", "energy_above_hull_meV_per_atom": 21, "magnetic_order": "none"}, "notes_on_the_results": {"notes": ["The zone's boundary is listed only where a wave doubles the cell. The softest mode there has 61% of its kinetic energy on Sb and 39% on Ga, and moves the atoms mostly perpendicular to c."]}, "run_times": {"this_property": ["r²SCAN+rVV10 single point (8 atoms, 256 k-points): 31 s on 4 vCPUs (AMD EPYC).", "r²SCAN+rVV10 single point, 34 runs: from 14 s (8 atoms, 256 k-points) to 67 s (16 atoms, 128 k-points) on 16 vCPUs (AMD EPYC), summing to 19 min.", "r²SCAN DFPT permittivity and Born charges with their ground state (8 atoms, 200 k-points, further k-points of its own for the field's response): 2.6 min on 16 vCPUs (Intel Xeon).", "phonopy, phonon spectrum and thermal properties from given force constants (8 atoms): 2 s on 4 vCPUs (AMD EPYC).", "phonopy, phonon density of states from given force constants (8 atoms): 2 s on 4 vCPUs (AMD EPYC).", "phonopy, phonon dispersion from given force constants (8 atoms): 2 s on 4 vCPUs (AMD EPYC).", "Together these used 5.9 vCPU-hours."]}}